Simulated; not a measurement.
{"what": "Decomposition of SiBr2 in the gas", "formula": "SiBr2", "about": "The first step by which one uncharged molecule falls into two, in the gas, which competes with atomic layer deposition. Routes of several steps, chains of radicals, reactions between molecules and those on surfaces weren't searched, and any of them can be far faster. The molecule is a precursor, a co-reactant or a possible by-product of a cycle that deposits a conductor, and may never have been made. Formulas show which atoms are joined, and no multiple bonds.", "method": {"program": "The DFT code, in Gaussian basis sets, with all electrons and scalar relativity (X2C), but for the values that are marked as in plane waves.", "search": "The learned potential OrbMol-v2 searched each species' shapes, conformers and spins. It also ranked the breaking of every bond outside a ring, and the usual eliminations, in which an atom or group moves through a ring of up to six to another that then leaves. It sought the saddles of up to six with low products. DFT followed the loss of each ligand from a metal, and what the potential found likeliest of the rest. Retro-ene steps, those that break two bonds of a ring, and most within one alkyl group weren't searched.", "structures": "The lowest few forms of each low spin, and the saddles, were relaxed in PBE0-D3(BJ), which also gave the harmonic vibrations. That used x2c-TZVPPall on C and H, and the energies' basis on other atoms.", "energies": "Single points on those structures, each with a search for lower electronic states, in x2c-TZVPPall (quadruple zeta from K on) with added diffuse functions, and with no counterpoise correction. Open shells are unrestricted, and so is a singlet where that lowers it. Each species has the spin that is lowest in ωB97M-V, which is the main method, and a saddle has the molecule's. ωB97M(2) is a double hybrid, which can fail badly for a partly filled d shell.", "CCSD(T)": "On restricted Hartree–Fock orbitals, in x2c-TZVPPall, plus MP2's change on going to x2c-QZVPPall with added diffuse functions. Hf to Hg instead have cc-pwCVTZ-PP and cc-pwCVQZ-PP, with core potentials. The valence is correlated, with any shells just under it. It isn't extrapolated to a complete basis.", "plane_waves": "Four functionals that are used on metals' surfaces are shown for comparison, and enter no rate. They are PAW single points on the same structures and spins, with 10 Å or more between periodic images, and cutoffs centred on 510 or 570 eV. RPBE has no dispersion, and optB88-vdW is close kin to rev-vdW-DF2, so their agreement shows little.", "thermal_terms": "An ideal gas of rigid rotors with unscaled harmonic vibrations, in one conformer. The entropy of modes under about 100 cm⁻¹ is damped by Grimme's formula. All the methods share these terms, and the spin–orbit shift.", "charges_and_bond_orders": "Intrinsic charges come from the DFT code's own form of intrinsic atomic orbitals, and bond orders are Wiberg–Mayer indices in similar orbitals.", "rates": "A channel with a saddle has transition-state theory's rate, with no tunnelling. One without is a rough ceiling, as no path was calculated: the equilibrium constant, times the rate at which its products would rejoin at every collision of hard spheres 5 Å across. That ceiling and kT/h cap every channel. A barrier to rejoining, a change of spin or the need to line up can make the real rate lower by powers of ten. Each is then slowed to 100 Pa of N2 by Lindemann and Hinshelwood's formula, with strong collisions and harmonic states. They're forward rates alone, and an error of 10 kJ/mol changes one 8-fold at 300 °C. The shared entropies' error can be tenfold too, and isn't in the spread."}, "check_against_measurements": "On 36 measured main-group bond enthalpies (nearly all to H, halogens or alkyls, and none of them to Ga or In), ωB97M-V is off by a mean of 10 kJ/mol (3.1%), and passes the marks that were set beforehand. Against 5 measured rates of silanes' and aluminium alkyls' eliminations at high pressure, the rates were off by a mean factor of 18.1 in ωB97M-V, 19.8 in PBE0-D3(BJ) and 86.0 in r²SCAN-D4. As free-energy barriers, in ωB97M-V, 8 differences between them of over 0.2 eV (0.68 on average) were 29% off, and 100% had the right sign. So ωB97M-V missed our pass mark (tenfold, with differences under 50% off and 85% right in sign). No transition metal's rate was checked, nor the slowing at low pressure.", "searched": {"starts_of_the_molecule": 14, "channels_ranked_by_the_learned_potential": 1, "saddles_sought": 0, "saddles_that_it_found": 0}, "channels": [{"reaction": "SiBr2 → SiBr + Br", "how": "a covalent bond breaks", "products_less_the_molecule": {"enthalpy_at_298_K_kJ_per_mol": {"ωB97M-V": 359.3, "PBE0-D3(BJ)": 358.7, "r²SCAN-D4": 361.6, "ωB97M(2)": 363.2, "CCSD(T)": 354.9}, "agreement": "They agree on its sign, and span 8 kJ/mol, or 2% of ωB97M-V's.", "the_same_in_plane_waves": {"rev-vdW-DF2": 363.3, "r²SCAN+rVV10": 363.5, "optB88-vdW": 358.9, "RPBE": 339.8}, "spin–orbit_shift_within_those_kJ_per_mol (only degenerate radicals' and atoms' first-order lowering)": -17.9, "PBE0-D3(BJ)_entropy_at_298_K_and_1_bar_J_per_mol_K": 117}, "ceiling_on_the_forward_rate_at_300_°C": {"log10_per_s_in_100_Pa_of_N2": {"ωB97M-V": -22.6, "PBE0-D3(BJ)": -22.6, "r²SCAN-D4": -22.8, "ωB97M(2)": -23.0, "CCSD(T)": -22.2}, "in_ωB97M-V": {"at_high_pressure": {"log10_per_s": -16.8, "Arrhenius_energy_kJ_per_mol": 359, "log10_of_the_prefactor_per_s": 15.9}, "log10_of_the_share_of_10_Pa_of_this_reactant_that_this_step_alone_would_split_at_equilibrium": -11.3}}}], "these_channels_together": {"conditions": "10 Pa of the vapour in 100 Pa of N2. In ωB97M-V at 300 °C the fastest is SiBr2 → SiBr + Br, which has only a ceiling. It's for single molecules, with no oligomer counted.", "fastest_of_them_at_300_°C": "the same in every method", "log10_of_the_ceiling_on_the_forward_rate_per_s": {"100 °C": {"ωB97M-V": -39.8, "PBE0-D3(BJ)": -39.7, "r²SCAN-D4": -40.1, "ωB97M(2)": -40.3, "CCSD(T)": -39.2}, "200 °C": {"ωB97M-V": -29.4, "PBE0-D3(BJ)": -29.3, "r²SCAN-D4": -29.6, "ωB97M(2)": -29.8, "CCSD(T)": -28.9}, "300 °C": {"ωB97M-V": -22.6, "PBE0-D3(BJ)": -22.6, "r²SCAN-D4": -22.8, "ωB97M(2)": -23.0, "CCSD(T)": -22.2}, "400 °C": {"ωB97M-V": -17.9, "PBE0-D3(BJ)": -17.9, "r²SCAN-D4": -18.1, "ωB97M(2)": -18.2, "CCSD(T)": -17.6}}, "spread_across_methods_in_powers_of_ten": {"100 °C": 1.1, "200 °C": 0.9, "300 °C": 0.7, "400 °C": 0.6}, "°C_at_which_the_ceiling_on_the_forward_rate_reaches_0.01_per_s": {"ωB97M-V": "over 800", "PBE0-D3(BJ)": "over 800", "r²SCAN-D4": "over 800", "ωB97M(2)": "over 800", "CCSD(T)": "over 800"}, "°C_at_which_SiBr2 → SiBr + Br_alone_would_split_1%_of_10_Pa_of_its_reactant_at_equilibrium": {"ωB97M-V": "over 800", "PBE0-D3(BJ)": "over 800", "r²SCAN-D4": "over 800", "ωB97M(2)": "over 800", "CCSD(T)": "over 800"}}, "species": [{"species": "SiBr2", "spin_in_ωB97M-V": "singlet", "in_PBE0-D3(BJ)": {"bond_lengths_Å": {"Si–Br": [2.25]}, "dipole_moment_D": 0.83, "highest_filled_level_eV": -7.54, "orbital_gap_eV": 4.48, "zero_point_energy_kJ_per_mol": 5.6, "entropy_at_298_K_J_per_mol_K": 305, "atoms_Å": "Br 0.000 0.000 0.000; Si 0.716 -1.198 -1.760; Br 0.025 -3.267 -1.229"}}, {"species": "Br", "spin_in_ωB97M-V": "doublet"}, {"species": "SiBr", "spin_in_ωB97M-V": "doublet", "in_PBE0-D3(BJ)": {"bond_lengths_Å": {"Si–Br": [2.23]}, "atoms_Å": "Si 0.000 0.000 0.000; Br 1.469 1.659 -0.239"}}], "relaxed_again_in_plane_waves": {"method": "From the same search, relaxed in rev-vdW-DF2 with the spin held, and with vibrations by finite differences. Its entropy is harmonic, at 1 bar, with softer modes raised to 50 cm⁻¹.", "species": [{"species": "SiBr2", "in_rev-vdW-DF2": {"spin": "singlet", "entropy_at_298_K_J_per_mol_K": 307, "wavenumbers_cm⁻¹_(imaginary_as_negative)": "114 381 382"}}]}, "run_times": ["search over shapes, conformers and spins, with the learned potential OrbMol-v2, 2 runs (2 to 3 atoms): 8 to 13 s each on 4 vCPUs (AMD EPYC, Intel Xeon).", "rev-vdW-DF2 relaxations and vibrations in plane waves, in the DFT code (3 atoms): 227 s on 8 vCPUs (AMD EPYC).", "single points in four functionals in plane waves, in the DFT code, 4 runs (1 to 3 atoms): 83 to 257 s each on 8 vCPUs (AMD EPYC).", "PBE0-D3(BJ) relaxations and vibrations, in the DFT code, 3 runs (1 to 3 atoms): 6 to 118 s each on 4 vCPUs (AMD EPYC).", "single points in four functionals, with PBE0's charges and bond orders, in the DFT code, 3 runs (1 to 3 atoms): 5 to 32 s each on 4 vCPUs (AMD EPYC).", "survey of the ways to fall apart, with the learned potential OrbMol-v2 (3 atoms): 16 s on 4 vCPUs (AMD EPYC).", "CCSD(T) in a triple-zeta basis, and MP2 in a quadruple-zeta one, in the DFT code (3 atoms): 6 s on 8 vCPUs (AMD EPYC).", "CCSD(T) in a triple-zeta basis, and MP2 in a quadruple-zeta one, in the DFT code, 2 runs (1 to 2 atoms): 4 to 12 s each on 4 vCPUs (AMD EPYC)."]}